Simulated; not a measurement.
{"film": "hydrogenated amorphous silicon carbonitride (SiCN:H) with 39% H", "guest": "Os", "charge": "0", "method": "Plane-wave PAW DFT in our DFT code, at Γ, in fixed periodic cells with one added atom of the guest. Many starts were proposed by a learned potential, and r²SCAN found every structure here, with a cutoff of 330 eV, coarse grids and a held total spin. Energies are single points at those structures, with a free spin and the program's search for lower electronic states, in r²SCAN, r²SCAN+rVV10 and PBEsol at 570 eV, and in HSE06 and DD-PBE0 at 510 eV. (The cutoffs are smooth, and the program's warnings quote their upper ends, 10% higher.) Another method may prefer another site, spin or path than r²SCAN's. DD-PBE0 is PBE0 with 1/ε∞ of exact exchange, here 0.3. A full shell with a wide gap was tested for a magnetic state only in r²SCAN. There is no spin–orbit coupling, and no thermal or zero-point term. A cell's highest filled and lowest empty Kohn–Sham levels are given where they lie at the guest, shifted for its images, which can put them outside the gap.", "cells": "The film is modelled by 5 periodic cells, with no surface, which were chosen from 12 for a low energy and a wide gap. Each was built from chosen groups, with no dangling bond, by Wooten, Winer and Weaire's bond switching on our own rough springs, at a chosen 1.9 g/cm³, so its chemistry is assumed, and a deposited film has more defects. The learned potential PET-MAD-S 1.6 then relaxed each, with or without a brief anneal, and kept whichever of 50 or more local disturbances lowered it, and r²SCAN+rVV10 relaxed it to zero stress. This record uses 4 of them.", "check_against_measurements": "This film and charge haven't been checked. In the method's main check, which it missed, singly charged ions' barriers in SiO₂ and As₂Se₃ were about a quarter too low. Six looser comparisons were from 56% too low to 31% too high, and four disputed or doubtful measurements were missed by factors of 2 to 9.", "known_errors": "Cells' barriers scatter by a median 21% of their mean. A missed chain leaves a barrier too high, and a missed site too low. Searched twice as hard from another seed, 11 barriers under 2.8 eV moved by a mean of 7% (37% at worst). Higher ones are usually too high: 11 moved by a mean of 12% (39% at worst), mostly downwards. The RPA, at r²SCAN's structures, differed from 113 full shells' barriers by a mean of 4%, and VASP's r²SCAN from 14 barriers by 1%. In cells four times as large, 9 barriers at charge +1 moved by a mean of 1.4%, and 3 other saddles weren't found again. Real films have rarer and deeper traps, and other defects, than a few small cells do.", "film_alone": {"atoms_in_a_cell": {"Si": 36, "N": 22, "C": 28, "H": 54}, "density_g_per_cm3": 1.89, "r²SCAN_permittivity_at_Γ_as_a_median_of_three_cells": {"static": 4.92, "optical": 3.31}, "gap_at_Γ_eV": {"r²SCAN": 4.04, "r²SCAN+rVV10": 3.95, "PBEsol": 3.52, "HSE06": 4.76, "DD-PBE0": 5.89}}, "definitions": "A cell's barrier is the highest top on the lowest chain of hops found that takes the guest from its lowest site to a site at least 10 Å away, and counts from the lowest site. The search, in r²SCAN, pulled the guest from the low sites in many directions, ran elastic bands between some of them, converged the saddles that mattered, and relaxed to both sides of each. The other methods were run only at the first site and r²SCAN's one or two highest tops, so they can miss their own highest. It's that atom's own barrier, with no field and no other defect. The charge is the whole cell's, and the barrier has no correction for its images. The film's strain energy is that of its atoms as they stand, with the guest taken away, over the untouched film. Its lasting change compares the last site with the first, each emptied and relaxed. Two of the film's atoms count as bonded up to 0.33 Å over their covalent radii's sum, unless both are Si, Ge, B or P and they share two or more N, O or C neighbours. A bond is listed as broken or made only if their distance also changes by over 0.5 Å, and a metal's contacts with metals, Si or Ge aren't listed.", "this_charge's_mean_energy_over_the_stablest_at_mid-gap_eV": {"r²SCAN": 0.0, "HSE06": 0.0}, "mean_barrier_eV": {"r²SCAN": 5.02, "r²SCAN+rVV10": 5.02, "PBEsol": 4.84, "HSE06": 5.09, "DD-PBE0": 5.17}, "methods_spread_percent_of_r²SCAN's": 7, "methods_agree_on_the_cells'_order": true, "rates": {"about": "log₁₀ of the rate a second of such a move, from each method's mean barrier, with an assumed prefactor of 10¹³ a second, no field, and the film and the charge unchanged. An error of 0.2 eV is 1.5 powers of ten at 400 °C.", "100 °C": {"r²SCAN": -54.8, "r²SCAN+rVV10": -54.8, "PBEsol": -52.4, "HSE06": -55.7, "DD-PBE0": -56.8, "r²SCAN's_slowest_and_fastest_cells": [-69.6, -45.3]}, "400 °C": {"r²SCAN": -24.6, "r²SCAN+rVV10": -24.6, "PBEsol": -23.2, "HSE06": -25.1, "DD-PBE0": -25.7, "r²SCAN's_slowest_and_fastest_cells": [-32.8, -19.3]}}, "by_cell": {"cell 1": {"search": "297 pulls (104 of them drawing together atoms of the film that had lost a bond) and 11 bands met 242 sites and 12 converged saddles, in 20,258 force calls, of which the last 7,982 gained little or nothing.", "barrier_eV": {"r²SCAN": 4.81, "r²SCAN+rVV10": 4.86, "PBEsol": 4.55, "HSE06": 4.85, "DD-PBE0": 4.95, "r²SCAN in VASP 6.6.1": 4.85}, "r²SCAN": {"lowest_site": {"film's_bonds_changed": {"broken": {"Si–C": 1, "Si–H": 1}}, "neighbours_Å": "H 1.62, H 1.81, C 2.20, Si 2.32, Si 2.40, N 2.48", "guest's_Bader_charge_e": -0.65, "cell's_moment_μB": 0, "highest_filled_level": {"over_the_film's_valence_edge_eV": 0.63, "share_on_the_guest": 0.5}, "lowest_empty_level": {"over_the_film's_valence_edge_eV": 3.07, "share_on_the_guest": 0.36}, "film's_strain_energy_eV": 6.15, "atoms_within_3.6_Å_of_the_guest_xyz": "H 0.45 -1.10 1.10; H 0.01 1.64 -0.77; C -2.18 0.18 -0.24; Si -0.62 -2.23 -0.10; Si -0.77 0.70 2.16; Si -1.52 1.88 -0.05; N 2.32 -0.31 -0.80; H 2.23 0.43 -1.50; N 0.56 -0.82 -2.57; Si 1.73 -1.75 -1.64; N -1.30 2.29 1.60; H 2.52 -0.33 1.89; C 0.96 -3.07 -0.60; H 0.16 0.82 3.32; H 2.52 1.96 1.25; N -1.35 -2.88 1.30; C -2.34 -0.30 2.70; Si -0.86 -1.74 -3.03"}, "highest_top": {"distance_from_the_lowest_site_Å": 6.1, "film's_bonds_changed_since_then": {"broken": {"Si–H": 3}, "made": {"Si–H": 2, "Si–C": 1, "Si–N": 1}}, "neighbours_Å": "H 1.59, H 1.60, H 2.15, H 2.20, Si 2.29, Si 2.56", "guest's_Bader_charge_e": -0.53, "cell's_moment_μB": 0, "highest_filled_level": {"over_the_film's_valence_edge_eV": 1.99, "share_on_the_guest": 0.55}, "lowest_empty_level": {"over_the_film's_valence_edge_eV": 3.38, "share_on_the_guest": 0.22}, "film's_strain_energy_eV": 9.08, "atoms_within_3.6_Å_of_the_guest_xyz": "H 0.89 -1.07 -0.77; H 0.95 0.55 1.16; H -1.03 -0.45 -1.83; H -0.14 2.15 -0.41; Si 0.42 -1.93 1.15; Si -2.12 -1.19 0.80; C -0.57 2.49 0.55; N -0.94 -2.54 0.23; H 0.22 2.57 1.29; H -1.65 0.08 2.68; Si -2.23 1.87 1.21; H 2.72 -1.58 0.47; C -2.52 0.26 2.04; C 2.27 -2.39 1.04; N -3.35 -1.00 -0.55; Si -1.14 -1.30 -3.09"}, "hops": [{"top_eV": 1.63, "neighbours_at_the_top_Å": "H 1.77, N 2.21, N 2.29, C 2.31, Si 2.31", "next_site_eV": 0.3, "neighbours_there_Å": "H 1.61, N 2.23, Si 2.24, Si 2.26, C 2.32, N 2.35, Si 2.55, C 2.71", "guest_moves_Å": 0.6, "film's_largest_move_Å": 2.7}, {"top_eV": 2.56, "neighbours_at_the_top_Å": "H 1.63, H 1.79, N 2.12, Si 2.21, C 2.58, N 2.64", "next_site_eV": 0.88, "neighbours_there_Å": "H 1.59, H 1.62, H 1.82, H 1.86, Si 2.40, N 2.53", "guest_moves_Å": 2.7, "film's_largest_move_Å": 5.2, "lesser_sites_passed": 2}, {"top_eV": 2.83, "top_is": "the highest point of a pull or a band, as no saddle converged", "neighbours_at_the_top_Å": "H 1.68, H 1.68, H 1.74, H 1.81, N 2.35, Si 2.48", "next_site_eV": 0.81, "neighbours_there_Å": "H 1.57, H 1.62, H 2.17, H 2.18, Si 2.31, Si 2.32, N 2.50", "guest_moves_Å": 0.7, "film's_largest_move_Å": 2.5, "lesser_sites_passed": 1}, {"top_eV": 3.02, "top_is": "the highest point of a pull or a band, as no saddle converged", "neighbours_at_the_top_Å": "H 1.59, H 1.60, H 1.95, H 2.10, Si 2.19, N 2.51", "next_site_eV": 1.21, "neighbours_there_Å": "H 1.60, H 1.62, H 1.65, H 1.84, H 1.95, Si 2.52, Si 2.83", "guest_moves_Å": 1.4, "film's_largest_move_Å": 2.8, "lesser_sites_passed": 1}, {"top_eV": 4.81, "top_is": "the highest point of a pull or a band, as no saddle converged", "neighbours_at_the_top_Å": "H 1.59, H 1.60, H 2.15, H 2.20, Si 2.29, Si 2.56", "next_site_eV": 1.04, "neighbours_there_Å": "H 1.57, H 1.60, H 1.62, C 2.25, Si 2.28, N 2.34", "guest_moves_Å": 3.9, "film's_largest_move_Å": 5.4, "lesser_sites_passed": 3}, {"top_eV": 3.38, "neighbours_at_the_top_Å": "H 1.57, H 1.65, H 1.76, Si 2.16, N 2.63", "next_site_eV": 3.13, "neighbours_there_Å": "H 1.57, H 1.66, H 1.75, H 2.17, Si 2.20, Si 2.25", "guest_moves_Å": 5.0, "film's_largest_move_Å": 6.0, "lesser_sites_passed": 5}], "film's_bonds_changed_at_the_end": {"broken": {"Si–H": 4, "Si–C": 1, "C–H": 1}, "made": {"Si–H": 3, "Si–C": 1, "Si–N": 1, "C–H": 1}}, "lasting_change_in_the_film_eV": 4.34}}, "cell 2": {"search": "5 paths that a learned potential proposed, 425 pulls (184 of them drawing together atoms of the film that had lost a bond) and 17 bands met 333 sites and 34 converged saddles, in 29,509 force calls, of which the last 7,503 gained little or nothing.", "barrier_eV": {"r²SCAN": 4.31, "r²SCAN+rVV10": 4.3, "PBEsol": 3.52, "HSE06": 4.25, "DD-PBE0": 4.34}, "r²SCAN": {"lowest_site": {"film's_bonds_changed": {"broken": {"Si–N": 1, "Si–H": 1}}, "neighbours_Å": "H 1.65, N 1.86, Si 2.29, Si 2.32, N 2.51", "guest's_Bader_charge_e": -0.43, "cell's_moment_μB": 0, "highest_filled_level": {"over_the_film's_valence_edge_eV": 0.7, "share_on_the_guest": 0.62}, "lowest_empty_level": {"over_the_film's_valence_edge_eV": 2.55, "share_on_the_guest": 0.45}, "film's_strain_energy_eV": 7.13, "atoms_within_3.6_Å_of_the_guest_xyz": "H 0.49 -1.48 -0.54; N 0.75 1.23 1.18; Si -1.27 1.51 -1.16; Si -1.58 -0.96 1.41; N 1.85 1.12 -1.27; H 0.61 1.21 2.19; Si 2.05 1.95 0.32; C -1.83 0.14 -2.34; H 2.72 -1.26 -0.02; H -0.99 -0.37 -2.83; H 2.64 0.51 -1.48; H -2.44 -0.59 -1.80; H 1.72 -0.95 2.45; C -2.21 -2.59 0.60; N -2.60 2.26 -0.28; H -2.49 -2.38 -0.44; N -3.01 0.07 1.78; C -0.20 2.86 -2.09; H -1.34 -3.25 0.56"}, "highest_top": {"distance_from_the_lowest_site_Å": 7.8, "film's_bonds_changed_since_then": {"broken": {"Si–H": 2, "C–H": 1}, "made": {"Si–N": 1, "Si–H": 1}}, "neighbours_Å": "H 1.58, H 1.61, H 1.68, H 1.80, H 2.16, C 2.46", "guest's_Bader_charge_e": -0.01, "cell's_moment_μB": 0, "highest_filled_level": {"over_the_film's_valence_edge_eV": 0.86, "share_on_the_guest": 0.47}, "film's_strain_energy_eV": 10.83, "atoms_within_3.6_Å_of_the_guest_xyz": "H 1.31 0.84 0.27; H 1.37 -0.69 0.47; H -0.36 0.70 1.48; H 0.37 -0.52 -1.68; H -0.02 2.16 -0.06; Si -0.61 -1.00 2.08; C -2.41 0.28 -0.36; H -2.12 -0.20 -1.31; Si 1.34 -1.95 -1.25; H -1.44 -1.92 -1.35; H 0.73 -1.55 2.44; H 0.93 -2.69 0.92; Si -1.22 -2.77 -0.18; C 0.56 -3.09 -0.02; C -1.97 -2.13 1.43; C -0.14 3.28 -0.09; H -1.45 1.81 -2.52; Si -3.27 -1.04 0.59"}, "hops": [{"top_eV": 2.12, "neighbours_at_the_top_Å": "C 1.97, H 2.13, Si 2.26, N 2.28", "next_site_eV": 1.29, "neighbours_there_Å": "H 1.81, C 1.82, Si 2.31, Si 2.38, Si 3.10", "guest_moves_Å": 2.7, "film's_largest_move_Å": 2.4, "lesser_sites_passed": 6}, {"top_eV": 2.48, "neighbours_at_the_top_Å": "H 1.63, C 1.91, H 1.91, Si 2.40", "next_site_eV": 1.04, "neighbours_there_Å": "H 1.58, H 1.67, C 1.86, Si 2.42, Si 2.85", "guest_moves_Å": 1.0, "film's_largest_move_Å": 2.2, "lesser_sites_passed": 4}, {"top_eV": 3.64, "neighbours_at_the_top_Å": "H 1.60, H 2.07, C 2.10, Si 2.29, N 2.29, Si 2.64", "next_site_eV": 1.8, "neighbours_there_Å": "H 1.60, H 1.80, N 2.20, Si 2.29, Si 2.56", "guest_moves_Å": 0.7, "film's_largest_move_Å": 2.4, "lesser_sites_passed": 2}, {"top_eV": 3.25, "neighbours_at_the_top_Å": "H 1.60, H 1.65, H 2.11, Si 2.35, N 2.38, Si 2.98", "next_site_eV": 0.22, "neighbours_there_Å": "H 1.58, H 1.59, H 1.60, C 2.18, Si 2.47", "guest_moves_Å": 2.1, "film's_largest_move_Å": 2.6, "lesser_sites_passed": 3}, {"top_eV": 4.31, "neighbours_at_the_top_Å": "H 1.58, H 1.61, H 1.68, H 1.80, H 2.16, C 2.46", "next_site_eV": 1.9, "neighbours_there_Å": "H 1.57, H 1.64, H 1.66, H 1.70, C 2.29", "guest_moves_Å": 3.7, "film's_largest_move_Å": 5.2, "lesser_sites_passed": 1}, {"top_eV": 3.73, "neighbours_at_the_top_Å": "H 1.60, H 1.62, H 1.66, H 1.84, H 2.27, Si 2.36, Si 2.53", "next_site_eV": 1.0, "neighbours_there_Å": "H 1.57, H 1.63, H 2.18, Si 2.25, Si 2.27, C 2.53", "guest_moves_Å": 1.2, "film's_largest_move_Å": 5.8, "lesser_sites_passed": 8}], "film's_bonds_changed_at_the_end": {"broken": {"Si–H": 3}, "made": {"Si–H": 2, "Si–N": 1}}, "lasting_change_in_the_film_eV": 0.0}}, "cell 3": {"search": "6 paths that a learned potential proposed, 201 pulls (70 of them drawing together atoms of the film that had lost a bond) and 4 bands met 164 sites and 24 converged saddles, in 11,917 force calls, of which the last 7,153 gained little or nothing.", "barrier_eV": {"r²SCAN": 4.82, "r²SCAN+rVV10": 4.84, "PBEsol": 5.06, "HSE06": 4.96, "DD-PBE0": 5.0}, "r²SCAN": {"lowest_site": {"film's_bonds_changed": {"broken": {"Si–H": 2, "C–H": 1}, "made": {"Si–N": 1}}, "neighbours_Å": "H 1.62, H 1.62, H 1.63, H 1.69, C 2.17, Si 2.32", "guest's_Bader_charge_e": -0.32, "cell's_moment_μB": 0, "highest_filled_level": {"over_the_film's_valence_edge_eV": 0.6, "share_on_the_guest": 0.5}, "lowest_empty_level": {"over_the_film's_valence_edge_eV": 3.79, "share_on_the_guest": 0.25}, "film's_strain_energy_eV": 9.86, "atoms_within_3.6_Å_of_the_guest_xyz": "H 0.75 0.84 -1.17; H 1.61 0.03 0.17; H 0.64 -1.03 1.08; H -1.23 -0.99 0.59; C -1.52 0.46 -1.48; Si 0.44 1.78 1.42; Si -1.77 0.31 1.58; H -2.34 -0.27 -1.45; H 1.79 1.95 -0.88; H -1.95 1.46 -1.40; H -0.34 -2.84 0.04; H -1.84 -2.25 -0.68; N 0.51 -1.16 -2.80; Si -0.57 0.26 -3.03; C -1.03 -2.97 -0.79; H 2.10 0.31 2.51; C -1.20 1.92 2.40; H 2.88 -1.51 -0.59; C 2.09 1.40 2.44; H 1.76 -2.19 2.20"}, "highest_top": {"distance_from_the_lowest_site_Å": 8.3, "film's_bonds_changed_since_then": {"broken": {"Si–C": 2, "Si–N": 1, "C–H": 1}, "made": {"Si–H": 2, "C–H": 1}}, "neighbours_Å": "H 1.66, C 1.84, H 1.93, Si 2.21, Si 2.27, C 2.44", "guest's_Bader_charge_e": -0.31, "cell's_moment_μB": 0, "highest_filled_level": {"over_the_film's_valence_edge_eV": 0.94, "share_on_the_guest": 0.47}, "lowest_empty_level": {"over_the_film's_valence_edge_eV": 2.01, "share_on_the_guest": 0.28}, "film's_strain_energy_eV": 9.56, "atoms_within_3.6_Å_of_the_guest_xyz": "H 1.04 -1.10 0.68; C -0.82 1.51 0.66; H 1.59 -0.43 -0.99; Si -1.18 -0.06 1.88; Si -0.49 0.60 -2.13; C 1.18 -0.29 -2.08; C -0.83 -2.22 -0.58; H 0.10 -2.76 -0.77; H 0.77 -0.87 2.72; H 1.09 -1.31 -2.46; N -0.20 -0.84 2.98; C -1.97 -0.31 -2.71; H 0.28 2.90 -1.74; C -0.30 2.45 -2.55; Si -1.94 -2.11 -2.11; Si -2.30 2.72 0.32"}, "hops": [{"top_eV": 4.82, "neighbours_at_the_top_Å": "H 2.12, N 2.13, H 2.21, H 2.21, Si 2.28, Si 2.48, C 2.50, Si 2.52", "next_site_eV": 2.05, "neighbours_there_Å": "H 1.57, N 2.21, N 2.22, Si 2.35, C 2.42, Si 2.42, N 2.42, Si 2.53", "guest_moves_Å": 4.9, "film's_largest_move_Å": 1.8, "lesser_sites_passed": 7}, {"top_eV": 4.78, "neighbours_at_the_top_Å": "H 1.56, C 2.10, N 2.14, Si 2.24, N 2.50", "next_site_eV": 2.96, "neighbours_there_Å": "H 1.64, C 2.15, N 2.15, N 2.18, C 2.21, Si 2.27", "guest_moves_Å": 2.4, "film's_largest_move_Å": 2.4, "lesser_sites_passed": 2}, {"top_eV": 4.76, "neighbours_at_the_top_Å": "H 1.81, C 1.91, N 2.21, C 2.29, Si 2.55", "next_site_eV": 2.53, "neighbours_there_Å": "H 1.66, C 1.90, Si 2.17, N 2.33, C 2.34, Si 2.55, Si 2.58", "guest_moves_Å": 0.9, "film's_largest_move_Å": 2.5, "lesser_sites_passed": 2}, {"top_eV": 4.72, "neighbours_at_the_top_Å": "C 1.82, Si 2.21, Si 2.35, Si 2.82", "next_site_eV": 1.99, "neighbours_there_Å": "C 1.85, Si 2.26, Si 2.28, N 2.45", "guest_moves_Å": 1.8, "film's_largest_move_Å": 1.4, "lesser_sites_passed": 2}, {"top_eV": 4.82, "neighbours_at_the_top_Å": "H 1.66, C 1.84, H 1.93, Si 2.21, Si 2.27, C 2.44", "next_site_eV": 2.28, "neighbours_there_Å": "H 1.70, C 1.73, H 2.20, Si 2.31, Si 2.32", "guest_moves_Å": 3.2, "film's_largest_move_Å": 2.3, "lesser_sites_passed": 2}, {"top_eV": 4.01, "neighbours_at_the_top_Å": "H 1.64, C 1.78, Si 2.33, Si 2.50", "next_site_eV": 3.21, "neighbours_there_Å": "H 1.59, C 1.80, Si 2.28", "guest_moves_Å": 1.1, "film's_largest_move_Å": 0.9}], "film's_bonds_changed_at_the_end": {"broken": {"Si–C": 1, "Si–N": 1, "C–H": 1}, "made": {"Si–H": 2, "C–H": 1}}, "lasting_change_in_the_film_eV": -2.39}}, "cell 4": {"search": "254 pulls (98 of them drawing together atoms of the film that had lost a bond) and 10 bands met 229 sites and 8 converged saddles, in 18,909 force calls, of which the last 8,521 gained little or nothing.", "barrier_eV": {"r²SCAN": 6.12, "r²SCAN+rVV10": 6.08, "PBEsol": 6.25, "HSE06": 6.3, "DD-PBE0": 6.38}, "r²SCAN": {"lowest_site": {"film's_bonds_changed": {"broken": {"Si–C": 2, "Si–H": 1}}, "neighbours_Å": "H 1.60, C 2.05, Si 2.27, Si 2.29, C 2.52, N 2.55", "guest's_Bader_charge_e": -0.37, "cell's_moment_μB": 0, "highest_filled_level": {"over_the_film's_valence_edge_eV": 0.92, "share_on_the_guest": 0.57}, "lowest_empty_level": {"over_the_film's_valence_edge_eV": 2.52, "share_on_the_guest": 0.33}, "film's_strain_energy_eV": 6.65, "atoms_within_3.6_Å_of_the_guest_xyz": "H -0.81 -1.20 -0.67; C 0.77 -1.07 1.58; Si 1.84 0.05 -1.33; Si -1.56 1.54 -0.68; C 0.56 0.93 -2.27; N 1.30 1.71 1.38; H 0.10 -1.77 2.09; Si 1.61 0.31 2.47; H 0.63 2.36 1.78; Si 2.15 -2.31 1.00; H -0.11 -2.88 -1.64; C 3.18 0.99 -0.42; Si 2.41 2.49 0.22; H 1.49 -3.15 -0.01; Si 0.55 2.76 -2.07; N 2.54 -1.35 -2.09"}, "highest_top": {"distance_from_the_lowest_site_Å": 9.1, "film's_bonds_changed_since_then": {"broken": {"Si–H": 1, "C–H": 3}, "made": {"Si–H": 1, "Si–C": 1, "C–H": 2}}, "neighbours_Å": "H 1.57, H 1.62, H 2.08, N 2.21, Si 2.33", "guest's_Bader_charge_e": 0.21, "cell's_moment_μB": 0, "highest_filled_level": {"over_the_film's_valence_edge_eV": 1.57, "share_on_the_guest": 0.09}, "film's_strain_energy_eV": 8.18, "atoms_within_3.6_Å_of_the_guest_xyz": "H 0.97 -0.17 -1.22; H -0.37 1.50 -0.47; H -0.24 -2.05 0.28; N 1.19 0.58 1.77; Si 2.03 -0.74 0.86; C 0.69 -2.14 0.91; H -2.08 1.04 0.80; H 0.72 0.16 2.57; H -2.69 -0.45 0.00; C -2.74 0.16 0.91; H 0.80 1.84 -2.08; H -2.41 -0.46 1.74; H -0.63 -1.32 -2.76; H 1.23 -2.95 0.44; C 3.43 -0.06 -0.37; H 0.57 3.30 1.13; C 1.83 2.19 -2.17"}, "hops": [{"top_eV": 3.12, "top_is": "the highest point of a pull or a band, as no saddle converged", "neighbours_at_the_top_Å": "H 1.60, C 1.93, Si 2.24, N 2.33, Si 2.43", "next_site_eV": 0.7, "neighbours_there_Å": "H 1.61, C 2.21, Si 2.27, N 2.29, N 2.29, Si 2.42, N 2.46, Si 2.60", "guest_moves_Å": 3.0, "film's_largest_move_Å": 4.6, "lesser_sites_passed": 1}, {"top_eV": 3.65, "top_is": "the highest point of a pull or a band, as no saddle converged", "neighbours_at_the_top_Å": "H 1.60, C 2.03, Si 2.24, N 2.41", "next_site_eV": 1.27, "neighbours_there_Å": "H 1.58, C 2.01, C 2.06, Si 2.27, C 2.50", "guest_moves_Å": 2.7, "film's_largest_move_Å": 2.6, "lesser_sites_passed": 4}, {"top_eV": 6.05, "top_is": "the highest point of a pull or a band, as no saddle converged", "neighbours_at_the_top_Å": "H 1.89, C 2.21, N 2.26, C 2.46, Si 2.50", "next_site_eV": 1.4, "neighbours_there_Å": "H 1.62, C 2.00, C 2.04, Si 2.29, C 2.52", "guest_moves_Å": 0.2, "film's_largest_move_Å": 4.5, "lesser_sites_passed": 1}, {"top_eV": 6.07, "top_is": "the highest point of a pull or a band, as no saddle converged", "neighbours_at_the_top_Å": "H 1.63, H 1.93, C 2.03, Si 2.63", "next_site_eV": 2.42, "neighbours_there_Å": "H 1.63, C 1.82, N 2.23, Si 2.23, H 2.30", "guest_moves_Å": 2.3, "film's_largest_move_Å": 3.1}, {"top_eV": 4.42, "top_is": "the highest point of a pull or a band, as no saddle converged", "neighbours_at_the_top_Å": "H 1.62, H 1.90, C 1.90, Si 2.52", "next_site_eV": 2.47, "neighbours_there_Å": "H 1.54, H 1.57, C 2.11, H 2.28, Si 2.35", "guest_moves_Å": 2.3, "film's_largest_move_Å": 5.5, "lesser_sites_passed": 1}, {"top_eV": 6.12, "neighbours_at_the_top_Å": "H 1.57, H 1.62, H 2.08, N 2.21, Si 2.33", "next_site_eV": 5.04, "neighbours_there_Å": "H 1.56, H 1.57, H 1.58, H 2.05, C 2.09, N 2.26", "guest_moves_Å": 3.6, "film's_largest_move_Å": 4.8}], "film's_bonds_changed_at_the_end": {"broken": {"Si–H": 1, "C–H": 4}, "made": {"Si–H": 1, "Si–C": 1, "C–H": 2}}, "lasting_change_in_the_film_eV": 3.36}}}, "doubts": ["Some of these results are doubtful; see the notes after them."], "notes_on_the_results": {"doubts": ["The highest top in cell 1 is the highest point of a pull or a band, as no saddle converged, so it's rough.", "In cell 1 the guest leaves the film damaged, so a lower way probably exists, which may be a collective one.", "In cell 4 the guest leaves the film damaged, so a lower way probably exists, which may be a collective one."]}, "run_times": ["further relaxations at one charge, in r²SCAN at the searches' cutoff, in our DFT code, 4 runs (141 atoms): 104 to 140 s each on one H100.", "a stretch of the search for hops, in r²SCAN at the searches' cutoff, in our DFT code, 8 runs (141 atoms): 432 to 2,627 s each on one H100.", "searches for saddles and their ends with a learned potential, and not DFT, 8 runs (141 atoms): 268 to 720 s each on one shared H100.", "single points in r²SCAN, with the search for lower states, in our DFT code, 16 runs (140 to 141 atoms): 39 to 1,202 s each on 8 vCPUs (AMD EPYC 9755).", "single points in r²SCAN, then r²SCAN+rVV10, then PBEsol, with the search for lower states, in our DFT code, 10 runs (141 atoms): 171 to 588 s each on 8 vCPUs (AMD EPYC 9755).", "single points in HSE06, then DD-PBE0, with the search for lower states, in our DFT code, 10 runs (141 atoms): 30 to 45 s each on one H100.", "relaxations of the film with the guest taken out, in r²SCAN at the searches' cutoff, in our DFT code, 4 runs (140 atoms): 312 to 468 s each on 4 vCPUs (AMD EPYC 9755).", "saddles from proposed paths, in r²SCAN at the searches' cutoff, in our DFT code, 2 runs (141 atoms): 138 to 230 s each on one H100.", "bands that could complete a lower chain, in r²SCAN at the searches' cutoff, in our DFT code (141 atoms): 135 s on one H100."]}